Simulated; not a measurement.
{"formula": "Ag2OsCl6", "space_group": "R-3", "property": "magnetic ground state among collinear orders", "method": {"name": "r²SCAN+rVV10", "program": "dft", "known_error": "On insulators without a U in our tests, it told rightly whether a magnet has a net moment or is an antiferromagnet in 124 of 135, missed measured ordered moments by 0.4 μB on average, and gave an order to 9 of 22 that really have none. Its competing phases and elements may have used any of our builds. Put on one zero, their energies agreed within 0.13 meV per atom in nine of ten, but about one magnetic run in fifty ended in another state."}, "notes": ["The moments are spins alone, and a site's is that within a sphere whose radius is about 0.4 of its atom's shortest bond. That holds only a third to three quarters of a 4d or 5d ion's spin.", "The values with spin–orbit coupling rest on a further run, with no atom moved and the spins started along c. All the others leave it out.", "Without a U, the gap in r²SCAN+rVV10 of a compound with moments on an open d shell can be several times too narrow.", "The magnetic orders were compared without spin–orbit coupling, which is strong on Os, and can change which is lowest."], "caution": "Some of these results are doubtful; see the notes after them.", "values": {"magnetic_order": "antiferromagnetic", "kind_of_order_is_decided_in_this_method": true, "net_moment_μB_per_formula_unit": 0.0, "site_moments_μB": {"Os": [1.11, -1.11], "Cl": [0.05, -0.05]}, "with_spin_orbit": {"sizes_of_spin_moments_μB": {"Os": 1.02}}, "without_it_on_the_same_k_points": {"sizes_of_spin_moments_μB": {"Os": 1.11}}, "list_of_orders": [{"order": "the ground state's order (spins opposed in 2/3 of the Os–Os pairs at 6.46 Å and 1/3 at 6.62 Å)", "energy_meV_per_magnetic_atom": -17.6}, {"order": "spins opposed in 2/3 of the Os–Os pairs at 6.46 Å and 2/3 at 6.62 Å", "energy_meV_per_magnetic_atom": -12.0}, {"order": "parallel spins", "energy_meV_per_magnetic_atom": 0}, {"order": "spins opposed in none of the Os–Os pairs at 6.46 Å and all at 6.62 Å", "energy_meV_per_magnetic_atom": 5.2}]}, "structure": {"cell": {"a": 6.474, "c": 16.421}, "sites": [["Ag", "6c", 0, 0, 0.2499], ["Os", "3a", 0, 0, 0], ["Cl", "18f", 0.0521, 0.3177, 0.0815]], "relaxed_in": "r²SCAN+rVV10", "starting_structure": "a calculated one, made by putting other elements into a structure from the Materials Project or the Crystallography Open Database and relaxing it with the learned potential PET-OMat"}, "ground_state": {"method": "r²SCAN+rVV10", "program": "dft", "energy_above_hull_meV_per_atom": 0}, "notes_on_the_results": {"notes": ["By their coarse meshes of k-points, the list's energies can be several meV off.", "The crystal's relaxation moved far from the starting structure.", "Spins are opposed in 2/3 of the Os–Os pairs at 6.47 Å and in 1/3 at 6.63 Å. The spins form alternating (101) layers, 5.3 Å apart. With its spins parallel, the net moment is 2.00 μB per formula unit, which counts the spin outside the spheres too.", "This is the lowest state found from 19 collinear starts. The list's distances and energies, per Os, are from rougher runs with fewer k-points, on the structure to which parallel spins first relaxed. With the two compared states relaxed and with the full k-points, this state lies 6.4 meV per Os below parallel spins. The list leaves out the state without moments, which lies at +346.", "Parallel spins gain 17.4 meV per Os on leaving the crystal's symmetry, under which the electrons share a degenerate level's orbitals equally. That comes from filling some of those orbitals rather than others, together with the distortion, and mostly from the filling if the atoms hardly move. The comparison of the orders allows for it.", "In its magnetic order, a distortion strains the crystal by up to 1.5% and shifts atoms by up to 0.10 Å, which is averaged out in the structure that is given."]}}